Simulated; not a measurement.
{"formula": "BaMgVF7", "space_group": "P2_1/c", "property": "magnetic ground state among collinear orders", "method": {"name": "r²SCAN+U (U = 1 eV on V)", "program": "dft", "known_error": "On oxides and halides with a U in our tests, it told rightly whether a magnet has a net moment or is an antiferromagnet in 158 of 184, missed measured ordered moments by 0.3 μB on average, and gave an order to 10 of 11 that really have none. Its competing phases and elements may have used any of our builds. Put on one zero, their energies agreed within 0.13 meV per atom in nine of ten, but about one magnetic run in fifty ended in another state."}, "notes": ["The moments are spins alone, and a site's is that within a sphere whose radius is about 0.4 of its atom's shortest bond.", "In our tests on five chlorides and bromides, the gap in r²SCAN with a U was up to 1.5 eV too narrow. We have tested no fluoride, whose gap may be several eV too narrow."], "caution": "Some of these results are doubtful; see the notes after them.", "values": {"magnetic_order": "ferromagnetic", "kind_of_order_is_decided_in_this_method": false, "net_moment_μB_per_formula_unit": 2.0, "magnetisation_T": 0.18, "site_moments_μB": {"V": 1.5}}, "structure": {"cell": {"a": 5.581, "b": 9.825, "c": 9.559, "beta": 93.16}, "sites": [["Ba", "4e", 0.2331, 0.1801, 0.0006], ["Mg", "4e", 0.1926, 0.6044, 0.8108], ["V", "4e", 0.3058, 0.613, 0.1876], ["F", "4e", 0.0214, 0.7175, 0.2524], ["F", "4e", 0.1121, 0.5405, 0.6269], ["F", "4e", 0.1303, 0.047, 0.6303], ["F", "4e", 0.241, 0.6907, 0.0015], ["F", "4e", 0.3804, 0.0512, 0.3746], ["F", "4e", 0.3864, 0.5454, 0.3678], ["F", "4e", 0.4704, 0.719, 0.7453]], "relaxed_in": "r²SCAN+U (U = 1 eV on V)", "starting_structure": "a calculated one from the Materials Project"}, "ground_state": {"method": "r²SCAN+U", "program": "dft", "energy_above_hull_meV_per_atom": 8}, "notes_on_the_results": {"notes": ["The lowest orders that were compared lie within 1 meV per magnetic atom of each other, so in this method the crystal would order only below about 10 K, if at all, unless other pairs of spins couple more strongly.", "The magnetic order is undecided, since the lowest states are too close to rank with confidence. One of them has opposed spins and no net moment, and the values are for another.", "This is the lowest state found from 14 collinear starts. With the full k-points, and relaxed only where that promised a gain, the best other state, in which the share of V–V pairs that are opposed is all at 4.83 Å, all at 5.30 Å and all at 6.14 Å, lies within 0.1 meV per V of it.", "The electrons with a U may settle in several states, and this is the lowest that a search found in this cell."]}}